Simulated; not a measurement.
{"formula": "Nb5MoSn2", "space_group": "P-4m2", "property": "surface energy and work function", "of": {"face": "(1 0 0)", "terminations": ["Nb2Sn, with Nb at 1.32 Å beneath it as cut", "Nb, with NbMoSn at 1.30 Å beneath it as cut"]}, "method": {"name": "r²SCAN on a slab", "program": "dft", "known_error": "In our r²SCAN tests, work functions were 0.2 eV too low on average and up to 0.7 (37 faces of 16 crystals), and five elements' mean surface energies within 21% of measurement; compounds' are untested."}, "notes": ["The surface stress is rough: in our test on one face of a metal, it went from 0.8 to 1.9 N/m with the mesh and the thickness.", "The cut breaks 25.2 Nb–Nb (2.65 to 3.25 Å), 18.0 Nb–Sn (2.94 Å), 7.2 Nb–Mo (3.21 Å) and 3.6 Mo–Sn (2.94 Å) bonds per nm², for the two new faces together.", "The slab's two sides differ, so its energy and stress are their means, and any pair of numbers is in the order of the terminations.", "The slab is bare and stoichiometric. A learned potential (PET-OMat) chose its cut and starting positions, from which r²SCAN relaxed it, with its middle held. A reconstruction may have been missed, and no other thickness was tried.", "The values leave out spin–orbit coupling."], "values": {"mean_surface_energy_J_per_m2": 2.21, "work_function_eV": [4.1, 3.59], "mean_tensile_surface_stress_averaged_over_directions_N_per_m": 2.6, "outer_atoms_move_out_from_slab_middle_A": [{"Nb": -0.22, "Sn": 0.18}, {"Nb": -0.12}]}, "structure": {"cell": {"a": 5.256, "c": 5.281}, "sites": [["Nb", "1a", 0, 0, 0], ["Nb", "4k", 0.2481, 0.5, 0.2517], ["Mo", "1d", 0, 0, 0.5], ["Sn", "2g", 0, 0.5, 0.7499]], "relaxed_in": "r²SCAN", "starting_structure": "a guess, made by putting other elements into another crystal's structure, and relaxing or resizing it with learned potentials", "slab": {"atoms": 24, "thickness_A": 15.8, "surface_cell": {"a": 5.26, "b": 5.28, "gamma": 90.0}}}, "ground_state": {"method": "r²SCAN", "program": "dft", "energy_above_hull_meV_per_atom": 0, "magnetic_order": "none"}, "notes_on_the_results": {"notes": ["Another cut of this face gives 2.16 J/m², as the mean of its two sides.", "Another cut of this face gives 2.28 J/m²."]}, "run_times": {"this_property": ["The learned potential PET-OMat, first guess at the structure, which DFT may not use (8 atoms): 10 s on 4 vCPUs (AMD EPYC).", "The learned potential PET-OMat, screening and relaxations of candidate slabs, 3 runs (at most 112 atoms): from 49 s (1 face) to 2.1 min (12 faces) on 16 vCPUs, summing to 4.0 min.", "r²SCAN relaxation in a fixed cell, 8 runs (cell with vacuum): from 28 s (24 atoms, 49 k-points, 6 steps) to 2.2 min (48 atoms, 28 k-points, 8 steps) on 16 vCPUs, summing to 7.6 min.", "r²SCAN single point, 11 runs: from 19 s (16 atoms, 832 k-points) to 3.5 min (48 atoms, 66 k-points, cell with vacuum) on 16 vCPUs, summing to 13 min.", "r²SCAN single point, 3 runs (8 atoms): from 41 s (1,573 k-points) to 1.9 min (1,584 k-points) on 4 vCPUs (Intel Xeon), summing to 3.9 min.", "Together these used 6.7 vCPU-hours.", "These runs were for 8 cuts of its faces together."]}}